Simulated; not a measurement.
{"formula": "Ca2NiWO6", "space_group": "P2_1/c", "property": "lattice thermal conductivity", "of": {"temperature_K": 300}, "method": {"name": "the phonons' Boltzmann equation with three-phonon, four-phonon and isotope scattering but none by spins, and wave-like tunnelling between branches, on forces from r²SCAN+U", "program": "The DFT code, phono3py 4.13 and FourPhonon 1.3, with our own scripts for the force constants", "known_error": "In our test of r²SCAN near 300 K on 44 crystals that are bonded in three dimensions, it lay typically 13% above single crystals' measured values and 50% above polycrystals', and one in ten was off by a factor of 2. None of those was a metal or a magnet, or held hydrogen."}, "notes": ["The conductivity is a mean over directions, for the perfect lattice as it is at 0 K, whether or not that survives to this temperature.", "The force constants were fitted to the forces in 36 randomly displaced supercells, with Born charges found by perturbation theory with PBEsol+U, on the crystal as relaxed in that, with a U of 6.2 eV on Ni and 6.2 eV on W.", "The forces are those of the antiferromagnetic state that was calculated, at 0 K. Heat that the spins carry is left out, and so is their scattering of phonons. That scattering would lower the lattice's part, above all where the spins are disordered. In our test at 300 K, MnF₂, MnO and MnTe, and NiO and Fe₂O₃ with a U, came out at 0.7 to 1.4 times their measured conductivities, but Cr₂O₃ at 3.4 times.", "The strongest bonds set the cubic forces' share, which says little of a loosely held atom.", "The carriers' medians are weighted by the heat that each mode carries, and that of the free path needn't be the product of the other two. These medians follow whichever modes still carry the heat, so more scattering can raise them.", "Branches are counted from the lowest at each wavevector.", "The phonons' mesh has 315 wavevectors, and a listed mode's share of the heat is that of all its equivalent wavevectors together. The modes nearest Γ also stand for the longer waves that the mesh misses, so their shares, and those of the lowest frequencies, depend on the mesh.", "Tunnelling between branches is in the conductivity, and is left out of the shares of the heat and of the medians.", "The grains' walls are taken to scatter every phonon. The values by axis within one grain have the bulk crystal's tunnelling.", "The heat capacity and the diffusivity too are the vibrations' alone.", "Wavevectors q are in the reciprocal axes of the conventional cell.", "The values leave out spin–orbit coupling.", "The remaining notes are on the crystal's structure and ground state.", "In our tests on oxides of divalent Mn or Ni, the gap in r²SCAN with a U was mostly too narrow, by up to 1.8 eV.", "r²SCAN+U can choose the wrong magnetic order, or give one to a crystal that really has none."], "structure": {"cell": {"a": 5.388, "b": 5.553, "c": 9.351, "beta": 124.8}, "sites": [["Ca", "4e", 0.2348, 0.0535, 0.7476], ["Ni", "2a", 0, 0, 0], ["W", "2d", 0.5, 0, 0.5], ["O", "4e", 0.1682, 0.1942, 0.4559], ["O", "4e", 0.2599, 0.7156, 0.4505], ["O", "4e", 0.3497, 0.0279, 0.2591]], "relaxed_in": "r²SCAN+U (U = 2.4 eV on Ni and 3 eV on W)", "starting_structure": "a measured one from the Crystallography Open Database"}, "values": {"conductivity_W_per_m_K": 5.1, "conductivity_by_axis_W_per_m_K": {"a": 5.0, "b": 4.7, "c": 5.2}, "principal_conductivities_W_per_m_K": [4.7, 5.0, 5.6], "isotopically_pure_conductivity_W_per_m_K": 5.1, "conductivity_in_100_nm_grains_W_per_m_K": 3.7, "conductivity_by_axis_within_one_100_nm_grain_W_per_m_K": {"a": 3.7, "b": 3.4, "c": 3.8}, "frequency_below_which_heat_is_carried_in_100_nm_grains_cm-1": {"50%": 81, "90%": 250}, "percent_of_heat_by_the_lowest_three_branches_in_100_nm_grains": 61, "lattice_thermal_diffusivity_mm2_per_s": 1.8, "isochoric_heat_capacity_MJ_per_m3_K": 2.81, "heat_carriers": {"median_free_path_nm": 33, "median_speed_km_per_s": 3.2, "median_lifetime_ps": 9.1, "percent_of_heat_capacity_that_carries_half_the_heat": 0.62}, "frequency_below_which_heat_is_carried_cm-1": {"50%": 70, "90%": 202}, "percent_of_heat_by_frequency_cm-1": {"0 to 50": 23, "50 to 100": 50, "100 to 150": 11, "150 to 200": 6, "200 to 250": 3, "250 to 300": 2, "300 to 350": 1, "over 350": 4}, "percent_of_heat_by_branch": {"1": 22, "2": 24, "3": 25, "4": 4, "5": 5, "6": 2, "7 to 60": 18}, "modes_that_carry_the_most_heat": [{"branch": 3, "at": "q = (1/9, 0, 0)", "equivalent_wavevectors": 2, "frequency_cm-1": 55, "speed_km_per_s": 6.3, "lifetime_ps": 26, "percent_of_heat": 4.4}, {"branch": 3, "at": "q = (1/9, 0, −1/5)", "equivalent_wavevectors": 2, "frequency_cm-1": 51, "speed_km_per_s": 6.1, "lifetime_ps": 24, "percent_of_heat": 3.7}, {"branch": 3, "at": "q = (0, 1/7, 1/5)", "equivalent_wavevectors": 4, "frequency_cm-1": 80, "speed_km_per_s": 5.9, "lifetime_ps": 11, "percent_of_heat": 3.1}, {"branch": 3, "at": "q = (0, 1/7, 0)", "equivalent_wavevectors": 2, "frequency_cm-1": 54, "speed_km_per_s": 6.0, "lifetime_ps": 16, "percent_of_heat": 2.8}, {"branch": 2, "at": "q = (0, 1/7, 0)", "equivalent_wavevectors": 2, "frequency_cm-1": 34, "speed_km_per_s": 3.9, "lifetime_ps": 35, "percent_of_heat": 2.6}, {"branch": 3, "at": "q = (1/9, 1/7, 0)", "equivalent_wavevectors": 4, "frequency_cm-1": 78, "speed_km_per_s": 5.9, "lifetime_ps": 9.2, "percent_of_heat": 2.5}, {"branch": 1, "at": "q = (0, 0, 1/5)", "equivalent_wavevectors": 2, "frequency_cm-1": 32, "speed_km_per_s": 3.6, "lifetime_ps": 43, "percent_of_heat": 2.4}, {"branch": 3, "at": "q = (0, 0, 1/5)", "equivalent_wavevectors": 2, "frequency_cm-1": 57, "speed_km_per_s": 6.3, "lifetime_ps": 13, "percent_of_heat": 2.3}], "heat_capacity_weighted_anharmonic_linewidth_percent_of_frequency": 2.1, "cubic_forces_at_classical_thermal_displacements_percent_of_harmonic": 15, "four_phonon_percent_of_heat_carrying_phonons_scattering": 6, "tunnelling_percent_of_conductivity": 9}, "ground_state": {"method": "r²SCAN+U", "program": "dft", "energy_above_hull_meV_per_atom": 0, "magnetic_order": "antiferromagnetic"}, "notes_on_the_results": {"notes": ["The direction of the lowest principal value lies along b.", "The conductivity would be 6% higher without four-phonon scattering, and unchanged in the relaxation-time approximation.", "Our own correction for the longest sound waves, which phono3py's mesh samples poorly, gives 16% of the conductivity.", "Tunnelling isn't calculated again for the mean values without four-phonon scattering, with one isotope of each element and in grains, but is held at 0.48 W/(m K).", "By the fitted force constants, the lowest optical mode at Γ is 88 cm⁻¹, moving the atoms mostly along a, with 62% of its kinetic energy on W, 18% on Ca and 16% on O; and the lowest mode of the waves that double the cell, at q = (0, 0, 1/2), is 71 cm⁻¹, moving the atoms mostly along a, with 51% of its kinetic energy on W, 20% on O, 17% on Ca and 12% on Ni.", "A separate calculation of its harmonic spectrum, by frozen waves, found no imaginary mode at its own wavevectors."]}, "run_times": {"this_property": ["Drawing of randomly displaced supercells: 3 s on 4 vCPUs (AMD EPYC).", "r²SCAN+U single point, 40 runs (spin-polarised): from 42 s (120 atoms, 4 k-points) to 2.5 min (200 atoms, 4 k-points) on 16 vCPUs (AMD EPYC), summing to 53 min.", "PBEsol+U single point, 2 runs (40 atoms, spin-polarised): 11 s (24 k-points) and 39 s (96 k-points) on 16 vCPUs (AMD EPYC).", "PBEsol+U relaxation (40 atoms, 24 k-points, spin-polarised, 5 steps): 17 s on 16 vCPUs (AMD EPYC).", "PBEsol+U single point with band energies, 2 runs (40 atoms, 96 k-points, spin-polarised): 47 s (bands at 32 k-points) and 69 s (bands at 73 k-points) on 16 vCPUs (AMD EPYC).", "PBEsol+U DFPT permittivity and Born charges with their ground state (40 atoms, 24 k-points, 96-point k-mesh for the field's response in a reduced basis, spin-polarised): 12 min on 16 vCPUs (AMD EPYC).", "phono3py and FourPhonon, phonon Boltzmann transport with three-phonon scattering and randomly sampled four-phonon processes, after a fit of force constants to given forces (20 atoms, 315 three-phonon q-points): 5.4 min on 16 vCPUs (AMD EPYC).", "Together these used 20 vCPU-hours."]}}